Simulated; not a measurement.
{"material": "amorphous Nb₀.₉Zr₀.₁O₂.₄₅ on monolayer WSe₂", "family": "amorphous insulators on monolayer channels", "design": {"channel": "WSe2", "host": "Nb", "guest": "Zr", "share": 0.1, "nitrogen": 0}, "what": "one periodic stack of amorphous Nb₀.₉Zr₀.₁O₂.₄₅ and monolayer WSe₂, with two interfaces", "formula": "Nb30W12Zr3H8O85Se24", "method": "A stack is periodic, with one perfect trigonal prismatic sheet of 12 formula units between the two faces of a film of the insulator. The film was melted and quenched alone by the learned potential PET-MAD, with every mass set to 25 u, and four hydrogens on each face, which extra anions balance (two H₂O in an oxide). Restraints kept it within 21 Å, the anions apart, and each hydrogen on an anion near its face. That potential, with D3's dispersion, laid the sheet on the film and set the stack's height. Then r²SCAN+rVV10 relaxed its atoms for up to about eight steps at Γ, and r²SCAN at one other k-point lined up the sheet and the film's middle by the potentials at their atoms. The insulator's edges are medians over 6 cells of the glass alone, which PET-MAD quenched and r²SCAN relaxed. They are from PBE0 with 1/ε∞ of exact exchange, in one snapshot of PET-MAD's zero-point and 300 K vibrations. The sheet is cut from the 2H crystal, as r²SCAN+rVV10 relaxes that. Its edges are the free sheet's in HSE06, each moved as spin–orbit coupling moves r²SCAN's. The code is our DFT code, but for the crystal, the spin–orbit shifts and the glass's ε∞, which are VASP's.", "check_against_measurements": {"summary": "This method failed its check, against 20 barriers for holes by photoemission on MoS₂ and WS₂ of one or more layers. A change of insulator was 1.31 eV off (root mean square), where 0.5 was allowed and predicting no change gives 1.28. The values were 1.0 eV off, and the worst, one each of TiO₂ and ZnO, 2.5 eV. Three changes of channel on silica were 0.95 eV off, against 0.57. Six conduction edges by internal photoemission were from 0.4 eV too low to 1.4 eV too high. These figures are from before hydrogen was tethered to the anions in the melt. The channel's gap, which the barrier for electrons subtracts, is unchecked, as are the density, the permittivity and the bonds.", "properties": {}}, "caveats": ["The barriers rest on the dipoles of the film's faces, which the potential and the assumed amount of hydrogen set, and the standard errors leave that out. The potential feels no long-range field, and nothing keeps a film unpolarised. So a stack's barriers are for the film's middle, between faces whose own can differ by 2 eV. An insulator that is grown on a sheet may meet it quite differently, and its screening of the sheet's gap isn't included.", "A stack has a gap if r²SCAN gives it over 0.3 eV at its one k-point. The others are averaged in, and the mean is unsound if they are the majority.", "By our own rule, a cell is partly crystallised if its cations' strongest Bragg peak is over half a perfect crystal's. Glassy ones have 0.15 to 0.4 of it, and some lie between.", "The hybrid's gaps of these glasses can miss those of real films by about 2 eV either way. Silica's is 9.9 eV against a measured 8.9 (Afanas'ev and Stesmans, 2000).", "The quick quench leaves defects in some films, such as molecules of water, or silicon with under four anions."], "this_stack": {"electron_barrier_ev": -0.187, "hole_barrier_ev": 3.803, "r2scan_gap_at_one_k_point_ev": 1.177}, "mean_of_all_stacks": {"electron_barrier_ev": -0.412, "hole_barrier_ev": 4.029, "percent_with_a_gap": 100.0}, "partly_crystallised": false, "strongest_bragg_peak_of_the_cations": 0.271, "closest_pair_across_without_hydrogen": {"atoms": "Se–O", "angstrom": 2.83}, "hydrogens_on_no_anion": 0, "oxygens_with_two_or_more_hydrogens": 2, "quench_ps": 14.4, "structure_from_learned_potential": {"lattice_angstrom": [[11.424, 0.0, 0.0], [-5.712, 9.894, 0.0], [0.0, 0.0, 25.591]], "sites_fractional": [["W", 0.1701, 0.6562, 0.0755], ["Se", 0.8364, 0.3217, 0.0101], ["Se", 0.8373, 0.3232, 0.1402], ["W", 0.337, 0.9893, 0.0755], ["Se", 0.0041, 0.6559, 0.0101], ["Se", 0.0026, 0.6559, 0.1401], ["W", 0.1709, 0.1566, 0.0752], ["Se", 0.8378, 0.823, 0.0098], ["Se", 0.8345, 0.8195, 0.1387], ["W", 0.3369, 0.4896, 0.075], ["Se", 0.004, 0.1561, 0.0103], ["Se", 0.0042, 0.1571, 0.1396], ["W", 0.5035, 0.8232, 0.0755], ["Se", 0.1702, 0.49, 0.0104], ["Se", 0.1707, 0.4895, 0.1402], ["W", 0.5038, 0.322, 0.0748], ["Se", 0.171, 0.9897, 0.0103], ["Se", 0.1692, 0.9893, 0.1401], ["W", 0.6696, 0.6549, 0.0739], ["Se", 0.3371, 0.3229, 0.0102], ["Se", 0.3378, 0.3231, 0.1399], ["W", 0.8378, 0.9891, 0.0753], ["Se", 0.5028, 0.6574, 0.0102], ["Se", 0.5045, 0.6561, 0.1397], ["W", 0.6707, 0.156, 0.0757], ["Se", 0.3368, 0.8227, 0.0107], ["Se", 0.3369, 0.823, 0.1405], ["W", 0.8367, 0.4888, 0.0749], ["Se", 0.5043, 0.1546, 0.0106], ["Se", 0.5035, 0.1563, 0.1404], ["W", 0.0034, 0.8223, 0.075], ["Se", 0.67, 0.4879, 0.0093], ["Se", 0.6699, 0.4895, 0.1394], ["W", 0.0038, 0.3235, 0.075], ["Se", 0.6717, 0.9897, 0.0112], ["Se", 0.6713, 0.989, 0.1406], ["O", 0.3174, 0.5335, 0.3927], ["O", 0.7788, 0.3498, 0.4306], ["Nb", 0.5417, 0.3223, 0.55], ["O", 0.6282, 0.0766, 0.6217], ["O", 0.7124, 0.5563, 0.7096], ["Nb", 0.7399, 0.1784, 0.4734], ["O", 0.7171, 0.2359, 0.7217], ["Nb", 0.8979, 0.8641, 0.6444], ["Nb", 0.0078, 0.4914, 0.6134], ["O", 0.6411, 0.0759, 0.8101], ["O", 0.8395, 0.8206, 0.3262], ["Nb", 0.0739, 0.6113, 0.4188], ["O", 0.4384, 0.1371, 0.5768], ["O", 0.6403, 0.0129, 0.5105], ["O", 0.1451, 0.2132, 0.5715], ["O", 0.9963, 0.8916, 0.4087], ["Nb", 0.2325, 0.7954, 0.5336], ["O", 0.942, 0.0256, 0.525], ["O", 0.5287, 0.2443, 0.7972], ["O", 0.9238, 0.5361, 0.5656], ["O", 0.2024, 0.5219, 0.6823], ["O", 0.925, 0.9679, 0.7067], ["O", 0.9566, 0.6327, 0.4606], ["O", 0.9027, 0.2349, 0.5098], ["O", 0.4126, 0.6068, 0.5036], ["O", 0.8655, 0.0579, 0.6172], ["O", 0.4872, 0.2638, 0.4748], ["Zr", 0.5243, 0.911, 0.7575], ["Nb", 0.986, 0.2224, 0.8435], ["O", 0.3069, 0.0441, 0.3924], ["O", 0.2923, 0.279, 0.3881], ["O", 0.6429, 0.7648, 0.4014], ["O", 0.7778, 0.0293, 0.3081], ["O", 0.0576, 0.4332, 0.4172], ["O", 0.3202, 0.6413, 0.8954], ["Nb", 0.189, 0.9181, 0.7807], ["O", 0.1725, 0.0396, 0.741], ["O", 0.995, 0.0815, 0.8071], ["O", 0.4775, 0.5307, 0.8972], ["O", 0.1878, 0.0919, 0.4746], ["O", 0.6904, 0.7433, 0.6511], ["O", 0.1082, 0.0496, 0.323], ["Nb", 0.4622, 0.6543, 0.4341], ["O", 0.9385, 0.9677, 0.2302], ["O", 0.4436, 0.8065, 0.4306], ["Nb", 0.3993, 0.9446, 0.4078], ["O", 0.4193, 0.5681, 0.6127], ["O", 0.9434, 0.7539, 0.6797], ["O", 0.0538, 0.2285, 0.2785], ["O", 0.6864, 0.9845, 0.7113], ["O", 0.8047, 0.7454, 0.4751], ["O", 0.1216, 0.3173, 0.7774], ["Nb", 0.098, 0.0341, 0.5386], ["O", 0.9477, 0.204, 0.7059], ["Nb", 0.0557, 0.1348, 0.7348], ["O", 0.0649, 0.9732, 0.6127], ["O", 0.1732, 0.6715, 0.6035], ["O", 0.6912, 0.4907, 0.5208], ["Nb", 0.9309, 0.994, 0.2962], ["O", 0.3326, 0.333, 0.8301], ["Nb", 0.8002, 0.7532, 0.3994], ["Nb", 0.3884, 0.2109, 0.8437], ["O", 0.5218, 0.5089, 0.4325], ["Nb", 0.3126, 0.4926, 0.8611], ["O", 0.6921, 0.821, 0.9023], ["O", 0.9617, 0.5486, 0.3573], ["O", 0.8149, 0.4685, 0.782], ["O", 0.3432, 0.9175, 0.7636], ["O", 0.9529, 0.5181, 0.6824], ["O", 0.8397, 0.1046, 0.8857], ["Zr", 0.2984, 0.4442, 0.5506], ["O", 0.5859, 0.4299, 0.6164], ["O", 0.5165, 0.9346, 0.9076], ["O", 0.5699, 0.0988, 0.4233], ["O", 0.0328, 0.7416, 0.7745], ["O", 0.4021, 0.8497, 0.5808], ["O", 0.7674, 0.5013, 0.282], ["O", 0.3957, 0.3471, 0.546], ["O", 0.6589, 0.2351, 0.53], ["O", 0.7613, 0.5838, 0.382], ["O", 0.7473, 0.2568, 0.3277], ["O", 0.7879, 0.1045, 0.4128], ["O", 0.8862, 0.2927, 0.6168], ["Nb", 0.8913, 0.5994, 0.7293], ["Nb", 0.6846, 0.0818, 0.3531], ["O", 0.1362, 0.3534, 0.8847], ["O", 0.4282, 0.7814, 0.6987], ["Nb", 0.7746, 0.1481, 0.6776], ["O", 0.0459, 0.1663, 0.3993], ["O", 0.3632, 0.9389, 0.4929], ["O", 0.2424, 0.0191, 0.8439], ["Nb", 0.6509, 0.9482, 0.8703], ["O", 0.5768, 0.3381, 0.3603], ["O", 0.8475, 0.741, 0.5797], ["O", 0.3234, 0.5542, 0.7938], ["Nb", 0.5328, 0.0409, 0.562], ["Nb", 0.715, 0.276, 0.8024], ["O", 0.56, 0.8209, 0.814], ["O", 0.2134, 0.774, 0.3956], ["O", 0.4943, 0.9578, 0.3428], ["Nb", 0.1455, 0.0597, 0.3978], ["Nb", 0.9691, 0.1991, 0.5729], ["O", 0.0997, 0.848, 0.5322], ["Nb", 0.2608, 0.439, 0.729], ["Nb", 0.468, 0.337, 0.4147], ["Nb", 0.162, 0.3493, 0.4147], ["O", 0.8966, 0.2976, 0.8122], ["Nb", 0.586, 0.5594, 0.662], ["Nb", 0.7735, 0.4167, 0.3665], ["O", 0.1975, 0.3522, 0.4821], ["O", 0.2121, 0.2692, 0.6967], ["O", 0.4676, 0.2632, 0.9048], ["Nb", 0.8522, 0.6499, 0.522], ["Zr", 0.3492, 0.6895, 0.6366], ["O", 0.1845, 0.6539, 0.4907], ["O", 0.712, 0.3056, 0.875], ["O", 0.4479, 0.5067, 0.7127], ["O", 0.1151, 0.4164, 0.5799], ["H", 0.8362, 0.5097, 0.258], ["H", 0.144, 0.2411, 0.281], ["H", 0.0413, 0.241, 0.2418], ["H", 0.787, 0.593, 0.2886], ["H", 0.633, 0.7238, 0.9], ["H", 0.3751, 0.7386, 0.9013], ["H", 0.5001, 0.4593, 0.8982], ["H", 0.6335, 0.2938, 0.8948]]}, "structure_after_r2scan": {"lattice_angstrom": [[11.424, 0.0, 0.0], [-5.712, 9.894, 0.0], [0.0, 0.0, 25.591]], "sites_fractional": [["W", 0.1747, 0.6478, 0.0765], ["Se", 0.8408, 0.3137, 0.0105], ["Se", 0.8418, 0.315, 0.1412], ["W", 0.3412, 0.9814, 0.0763], ["Se", 0.0086, 0.6478, 0.0107], ["Se", 0.0072, 0.6474, 0.1413], ["W", 0.1748, 0.148, 0.0761], ["Se", 0.8421, 0.8147, 0.0103], ["Se", 0.8389, 0.8105, 0.1404], ["W", 0.3411, 0.4814, 0.0761], ["Se", 0.0081, 0.1476, 0.0107], ["Se", 0.0087, 0.1494, 0.141], ["W", 0.5083, 0.8153, 0.0765], ["Se", 0.1746, 0.4819, 0.0108], ["Se", 0.1745, 0.4807, 0.1415], ["W", 0.5075, 0.3134, 0.0756], ["Se", 0.1749, 0.9815, 0.0107], ["Se", 0.1738, 0.9809, 0.1414], ["W", 0.6739, 0.647, 0.075], ["Se", 0.3407, 0.3147, 0.0107], ["Se", 0.3417, 0.3146, 0.1412], ["W", 0.842, 0.9805, 0.0764], ["Se", 0.5068, 0.6491, 0.0109], ["Se", 0.5087, 0.6478, 0.1411], ["W", 0.6747, 0.1476, 0.0764], ["Se", 0.341, 0.8146, 0.0113], ["Se", 0.3414, 0.8149, 0.1417], ["W", 0.8412, 0.4808, 0.0756], ["Se", 0.5082, 0.1465, 0.0107], ["Se", 0.5078, 0.148, 0.1415], ["W", 0.0077, 0.8141, 0.0759], ["Se", 0.6742, 0.4798, 0.0099], ["Se", 0.6738, 0.4807, 0.1404], ["W", 0.0082, 0.315, 0.0758], ["Se", 0.6763, 0.9816, 0.0118], ["Se", 0.6758, 0.9812, 0.1419], ["O", 0.3142, 0.5312, 0.3936], ["O", 0.7769, 0.3508, 0.4286], ["Nb", 0.5442, 0.3246, 0.5485], ["O", 0.6314, 0.0794, 0.6203], ["O", 0.7156, 0.5545, 0.707], ["Nb", 0.7402, 0.18, 0.4715], ["O", 0.7183, 0.2405, 0.7206], ["Nb", 0.8961, 0.867, 0.6458], ["Nb", 0.0126, 0.4945, 0.6148], ["O", 0.6415, 0.0791, 0.8092], ["O", 0.8361, 0.8275, 0.3298], ["Nb", 0.0708, 0.6124, 0.4172], ["O", 0.4398, 0.1395, 0.5759], ["O", 0.6409, 0.0149, 0.5091], ["O", 0.1451, 0.2116, 0.5718], ["O", 0.999, 0.8868, 0.4078], ["Nb", 0.2298, 0.7931, 0.5326], ["O", 0.9403, 0.0281, 0.5247], ["O", 0.5275, 0.2467, 0.7961], ["O", 0.9296, 0.5434, 0.568], ["O", 0.2073, 0.5278, 0.6803], ["O", 0.928, 0.9761, 0.7061], ["O", 0.9543, 0.6278, 0.4605], ["O", 0.9035, 0.2382, 0.5084], ["O", 0.4122, 0.6107, 0.5045], ["O", 0.8668, 0.0632, 0.6165], ["O", 0.4879, 0.2612, 0.4739], ["Zr", 0.5256, 0.9143, 0.7576], ["Nb", 0.9873, 0.229, 0.8431], ["O", 0.3093, 0.0522, 0.3923], ["O", 0.2862, 0.278, 0.3888], ["O", 0.6411, 0.7656, 0.405], ["O", 0.7673, 0.0284, 0.3085], ["O", 0.0543, 0.434, 0.4159], ["O", 0.3274, 0.6498, 0.8933], ["Nb", 0.1907, 0.922, 0.781], ["O", 0.1739, 0.043, 0.741], ["O", 0.0019, 0.0908, 0.8064], ["O", 0.4775, 0.5295, 0.8965], ["O", 0.1855, 0.089, 0.4751], ["O", 0.69, 0.7459, 0.6528], ["O", 0.1032, 0.0524, 0.3237], ["Nb", 0.4581, 0.6539, 0.4345], ["O", 0.9317, 0.9675, 0.2328], ["O", 0.4375, 0.8045, 0.4285], ["Nb", 0.3939, 0.9453, 0.408], ["O", 0.4219, 0.5693, 0.6115], ["O", 0.9415, 0.7578, 0.6815], ["O", 0.0412, 0.2357, 0.285], ["O", 0.6892, 0.9899, 0.7108], ["O", 0.8136, 0.7524, 0.4762], ["O", 0.1201, 0.3262, 0.7752], ["Nb", 0.0954, 0.0344, 0.5385], ["O", 0.9518, 0.2103, 0.7037], ["Nb", 0.0614, 0.1432, 0.7347], ["O", 0.062, 0.97, 0.6122], ["O", 0.1792, 0.6719, 0.6013], ["O", 0.6961, 0.4923, 0.5202], ["Nb", 0.9255, 0.9995, 0.2975], ["O", 0.3293, 0.3364, 0.8277], ["Nb", 0.7987, 0.7538, 0.4004], ["Nb", 0.3868, 0.2157, 0.8424], ["O", 0.5181, 0.5071, 0.4334], ["Nb", 0.3157, 0.4983, 0.8612], ["O", 0.6898, 0.8173, 0.9016], ["O", 0.9586, 0.5497, 0.3564], ["O", 0.8138, 0.4706, 0.7811], ["O", 0.3452, 0.9228, 0.7629], ["O", 0.9623, 0.5251, 0.6837], ["O", 0.8417, 0.1074, 0.8837], ["Zr", 0.3008, 0.4455, 0.5504], ["O", 0.5815, 0.4282, 0.6149], ["O", 0.5189, 0.9355, 0.9063], ["O", 0.5685, 0.0979, 0.4232], ["O", 0.0354, 0.7439, 0.7749], ["O", 0.403, 0.8543, 0.5794], ["O", 0.7543, 0.5002, 0.2824], ["O", 0.3973, 0.3498, 0.5417], ["O", 0.6606, 0.2382, 0.5286], ["O", 0.7573, 0.5835, 0.3828], ["O", 0.744, 0.2593, 0.326], ["O", 0.7896, 0.1116, 0.4106], ["O", 0.8859, 0.2972, 0.6154], ["Nb", 0.895, 0.6023, 0.7306], ["Nb", 0.6767, 0.0842, 0.3523], ["O", 0.1378, 0.362, 0.8831], ["O", 0.4328, 0.7846, 0.6982], ["Nb", 0.7778, 0.1529, 0.677], ["O", 0.0404, 0.1606, 0.4035], ["O", 0.36, 0.939, 0.4919], ["O", 0.2439, 0.0226, 0.8437], ["Nb", 0.6538, 0.9473, 0.8708], ["O", 0.5717, 0.337, 0.3612], ["O", 0.8435, 0.7395, 0.5812], ["O", 0.3283, 0.5614, 0.7929], ["Nb", 0.5349, 0.044, 0.5612], ["Nb", 0.711, 0.2747, 0.8014], ["O", 0.5636, 0.8245, 0.8129], ["O", 0.2094, 0.7795, 0.3956], ["O", 0.4866, 0.9606, 0.3423], ["Nb", 0.1421, 0.0586, 0.3973], ["Nb", 0.9699, 0.2029, 0.5717], ["O", 0.0927, 0.8405, 0.5315], ["Nb", 0.2647, 0.4477, 0.7295], ["Nb", 0.462, 0.3348, 0.4151], ["Nb", 0.1555, 0.3467, 0.4151], ["O", 0.8955, 0.2998, 0.8105], ["Nb", 0.5884, 0.5601, 0.6619], ["Nb", 0.7688, 0.4185, 0.3648], ["O", 0.1927, 0.3532, 0.4825], ["O", 0.2196, 0.2766, 0.6981], ["O", 0.4669, 0.2721, 0.903], ["Nb", 0.8566, 0.6545, 0.5234], ["Zr", 0.358, 0.696, 0.6352], ["O", 0.1849, 0.6535, 0.4896], ["O", 0.7105, 0.3086, 0.8732], ["O", 0.4527, 0.5121, 0.7123], ["O", 0.1149, 0.4138, 0.5803], ["H", 0.784, 0.4802, 0.2498], ["H", 0.125, 0.2552, 0.2682], ["H", 0.0005, 0.2719, 0.2617], ["H", 0.7851, 0.5963, 0.2825], ["H", 0.6298, 0.7201, 0.9042], ["H", 0.3796, 0.745, 0.9034], ["H", 0.4924, 0.4531, 0.9021], ["H", 0.637, 0.3013, 0.8954]]}, "definitions": "The barrier for holes is the channel's valence edge less the insulator's, and that for electrons is the insulator's conduction edge less the channel's. By our own rule, the glass's valence edge passes over one filled level for every 20 anions, which in oxides usually puts it 0.2 to 0.7 eV under the highest, and with nitrogen can put it further. Its conduction edge passes over up to as many empty levels that are spread over fewer than ten atoms.", "run_times": ["r²SCAN and HSE06 on the channel in our DFT code, 2 runs (3 to 12 atoms): 24 to 45 s each on 16 vCPUs (AMD EPYC, Intel Xeon).", "melt, quench and vibrations of the glass with PET-MAD, 6 runs (100 atoms): 1,898 to 2,114 s each on 4 vCPUs (AMD EPYC).", "r²SCAN relaxation of the glass in our DFT code, 6 runs (100 atoms): 199 to 458 s each on 16 vCPUs (AMD EPYC).", "levels of the glass in our DFT code, once with HSE06 and twice with dielectric-dependent PBE0, 6 runs (100 atoms): 321 to 491 s each on 16 vCPUs (AMD EPYC, Intel Xeon).", "melt and quench of the film with PET-MAD, 16 runs (126 atoms): 1,323 to 2,198 s each on 4 vCPUs (AMD EPYC, Intel Xeon).", "relaxation of the sheet on the film with PET-MAD and D3, 16 runs (162 atoms): 362 to 617 s each on 4 vCPUs (AMD EPYC).", "r²SCAN+rVV10 relaxation of the stack in our DFT code, 16 runs (162 atoms): 83 to 494 s each on 16 vCPUs (AMD EPYC, Intel Xeon)."]}